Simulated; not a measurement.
{"material": "amorphous SiO₂/largely crystalline HfO₂ with an oxide layer of 50% Mg and 50% W", "family": "dipole layers between amorphous silica and largely crystalline hafnia", "design": {"dopant": "Mg", "codopant": "W", "share": 50}, "added_cations_1e14_per_cm2": {"Mg": 3.63, "W": 3.63}, "method": "Learned potentials made this structure. NEP89 quenched the two films, and PET-MAD relaxed them, and then, with every mass set to 25 u, melted the middle of the stack at 5000 K, held it at 3200 K for 4.5 ps, cooled it to 1400 K in 9 ps and then to 100 K, and relaxed it. r²SCAN at 500 eV (PAW, Γ point, dipole correction) then relaxed it for up to 12 steps, towards 0.12 eV/Å. Atoms tagged 0 stayed where the potentials put them, and those tagged 2 moved as one body. The undoped stacks' and crystalline oxides' values were calculated beforehand in the DFT code, with the same PAW files. A threshold shift is the vacuum step of a blank, which is the same stack with a layer of HfO₂, less this stack's.", "check_against_measurements": "This method missed its check: for six elements, differences between mean shifts were 0.32 V off, where 0.25 was allowed and predicting no change gives 0.44. That supports a large change's direction, and not its size. The other quantities are unchecked. No measured shift was compared for W.", "limits": "There is no silicon channel, gate metal or fixed charge, and the layer was put at the interface by hand. The potentials have no explicit long-range electrostatics. PET-MAD's energies favour large dipoles more than r²SCAN's do, so it probably exaggerates differences between layers. The slab's free faces can set its gap. The melt's height is fixed by an assumed volume for each oxide, which the added thickness mostly repeats.", "note": "This is one small glass. Its step scatters from glass to glass by 0.6 to 1.2 V, depending on the layer, so only the mean of many is a prediction. A state's shares are as the DFT code divides it among the atoms, and another division would give other shares.", "zero_of_the_shifts": "The blank only adds HfO₂ to HfO₂, which should shift nothing, yet its vacuum step lies 0.26 ± 0.05 V from that of the stack with no layer, for an unknown cause. So the zero of these shifts is unsure by about that much, and those from the blank were mostly more negative than the measured ones. This layer's mean shift is negative from the blank and positive from the stack with no layer, so the calculation doesn't show which way it moves a threshold.", "threshold_shift_of_all_cells_V": {"mean": -0.218, "standard_error": 0.084, "cells": 128, "mean_from_the_stack_with_no_layer": 0.047}, "r2SCAN": {"vacuum_step_hafnia_less_silica_eV": -0.462, "slab_gap_eV": 2.969, "highest_filled_state_shares": {"O": 0.95, "Si": 0.0, "Hf": 0.05, "W": 0.0, "Mg": 0.0}, "lowest_empty_state_shares": {"O": 0.36, "Si": 0.0, "Hf": 0.06, "W": 0.57, "Mg": 0.01}, "threshold_shift_V": -0.64, "largest_force_left_eV_per_angstrom": 0.066, "dopants": {"Mg": {"effective_coordination_number": 4.61, "oxygen_bond_angstrom": 2.054, "share_of_its_oxygens_on_Si": 0.2, "share_of_its_oxygens_on_Hf": 0.55}, "W": {"effective_coordination_number": 4.5, "oxygen_bond_angstrom": 1.832, "share_of_its_oxygens_on_Si": 0.05, "share_of_its_oxygens_on_Hf": 0.65}}, "Si_O_Si_bridges": 46, "oxygens_on_one_Si": 4, "O_O_bonds": 0}, "structure_from_the_learned_potentials": {"cell_angstrom": [10.5, 10.5, 29.0], "elements": "O Si O Si O O Si Si O Si O Si O O O O Si O O O O Si Si O O O Si O O O O O Si O O O O Si O O O O Si O O Si Si Si O O O Si O O Si O O O O O O Si Si O O O O O Si Si Si Si O O O O O Hf O Hf O Hf O O O O Hf O O O Hf O O O Hf Hf O O O O O Hf O O O Hf O O O O O Hf Hf Hf Hf Hf Hf O O Hf O O O O Hf Hf O Hf O O Hf O Hf O O O O Hf Hf Hf O O O O O O W O Mg Mg O Mg O O O O W O W O O O O O Mg W O O", "tags": "110001111000001110101000011001101010100010010100000011001001111111111100121211121111221212211211111221221222122112122122212212122222111122121211111111111111111111111111", "positions_angstrom": [[1.466, 1.591, 14.666], [6.906, 2.464, 11.101], [5.775, 4.204, 5.366], [0.482, 7.724, 6.009], [7.397, 4.171, 7.376], [2.815, 3.688, 9.808], [5.727, 10.277, 10.843], [5.393, 8.0, 13.042], [6.372, 3.688, 12.06], [7.151, 4.893, 5.929], [1.87, 5.605, 8.245], [2.647, 4.184, 8.255], [4.549, 8.046, 6.267], [10.038, 4.964, 7.241], [6.895, 2.655, 9.498], [6.03, 5.428, 10.293], [5.889, 6.902, 9.684], [0.224, 9.252, 5.465], [7.299, 7.751, 9.689], [6.677, 8.81, 7.38], [5.894, 1.244, 11.632], [1.114, 0.074, 5.918], [10.056, 5.0, 5.61], [2.691, 8.866, 8.17], [0.391, 0.531, 7.286], [1.413, 5.096, 11.553], [2.653, 4.052, 11.395], [0.072, 7.45, 7.585], [1.223, 1.496, 5.136], [10.168, 5.907, 9.735], [0.317, 1.315, 12.196], [8.544, 4.627, 5.105], [3.39, 8.873, 9.714], [0.797, 4.043, 5.129], [2.452, 2.758, 12.352], [3.434, 2.932, 5.42], [6.901, 10.236, 9.71], [5.918, 7.465, 6.898], [4.088, 4.281, 7.52], [10.306, 6.548, 5.127], [5.864, 6.512, 12.496], [8.363, 1.619, 7.471], [0.286, 5.98, 8.265], [10.29, 3.386, 10.552], [2.669, 10.062, 5.971], [5.552, 5.096, 11.788], [9.507, 0.617, 8.093], [7.537, 9.067, 8.726], [5.611, 6.534, 8.19], [2.092, 7.518, 5.957], [8.942, 9.605, 8.198], [4.738, 3.371, 6.323], [8.366, 2.003, 11.617], [9.865, 1.04, 9.634], [7.131, 2.637, 7.86], [1.788, 3.089, 7.383], [9.211, 5.298, 12.043], [5.706, 2.26, 7.094], [6.842, 6.506, 5.961], [3.986, 4.781, 11.93], [4.311, 10.209, 10.038], [9.871, 1.89, 10.999], [2.416, 9.051, 12.545], [4.51, 7.704, 10.066], [3.723, 8.125, 13.016], [2.74, 0.188, 12.725], [5.923, 9.192, 12.036], [2.275, 8.807, 10.895], [1.747, 1.448, 13.009], [10.4, 4.932, 10.997], [1.808, 2.898, 5.745], [3.081, 8.616, 6.605], [7.84, 8.555, 16.316], [2.011, 9.05, 23.891], [1.971, 0.356, 20.217], [5.511, 9.048, 23.887], [1.136, 6.318, 17.954], [7.924, 6.56, 16.588], [8.65, 10.268, 20.288], [3.762, 2.65, 23.453], [2.095, 5.678, 20.259], [4.035, 7.145, 19.88], [6.521, 5.018, 17.05], [4.265, 2.435, 15.015], [3.764, 4.12, 22.062], [7.263, 4.119, 22.071], [7.024, 5.126, 19.275], [2.02, 6.607, 23.835], [5.564, 8.315, 20.126], [0.261, 4.123, 22.074], [7.26, 2.646, 23.458], [1.026, 1.51, 17.611], [0.943, 9.045, 16.677], [9.01, 6.606, 23.842], [3.752, 1.007, 19.624], [2.626, 4.594, 18.553], [7.764, 5.67, 14.653], [9.208, 5.447, 17.676], [0.266, 5.21, 14.177], [2.015, 3.799, 23.883], [7.265, 1.394, 21.871], [2.976, 2.112, 16.475], [3.769, 6.648, 21.877], [0.253, 1.397, 21.876], [7.153, 10.089, 18.244], [5.514, 5.237, 22.359], [0.259, 9.368, 22.077], [7.264, 6.646, 21.88], [9.395, 7.749, 19.653], [3.76, 9.368, 22.07], [9.009, 3.797, 23.891], [10.499, 6.147, 19.676], [10.351, 1.569, 16.054], [3.762, 7.899, 23.464], [0.777, 2.027, 19.725], [0.261, 7.902, 23.47], [9.011, 5.238, 22.367], [3.813, 6.168, 18.146], [5.512, 1.354, 23.823], [7.261, 7.898, 23.467], [3.76, 1.393, 21.871], [9.359, 2.145, 19.625], [7.263, 9.366, 22.073], [5.512, 6.604, 23.836], [7.504, 1.292, 19.596], [0.26, 2.65, 23.461], [2.025, 3.949, 16.679], [5.512, 10.482, 22.354], [0.263, 6.649, 21.885], [9.009, 9.05, 23.895], [2.01, 10.486, 22.36], [5.508, 3.796, 23.884], [0.488, 5.264, 16.231], [5.623, 0.594, 20.206], [7.17, 3.189, 18.87], [7.157, 7.014, 18.448], [2.009, 1.358, 23.828], [9.009, 10.486, 22.361], [7.558, 8.568, 19.808], [2.014, 5.239, 22.361], [9.324, 10.413, 15.321], [9.007, 1.355, 23.834], [8.833, 5.132, 20.258], [2.84, 2.792, 19.526], [3.762, 0.798, 17.676], [8.577, 1.37, 17.21], [9.239, 6.12, 13.737], [5.72, 7.997, 14.574], [3.96, 7.189, 15.091], [9.177, 3.463, 18.121], [6.485, 0.381, 15.353], [5.766, 1.682, 14.018], [0.589, 3.978, 19.01], [9.903, 3.447, 16.162], [2.124, 6.655, 15.79], [4.655, 5.274, 14.98], [7.748, 10.337, 16.435], [5.357, 5.384, 20.24], [5.417, 4.021, 15.925], [4.367, 3.444, 17.379], [6.665, 3.148, 15.008], [9.195, 7.81, 13.329], [3.695, 8.555, 16.512], [1.208, 8.725, 13.47], [10.426, 8.712, 14.874], [2.22, 7.952, 17.242], [9.757, 6.916, 15.633], [2.58, 8.332, 19.041]]}, "structure_after_r2SCAN": {"cell_angstrom": [10.5, 10.5, 29.0], "elements": "O Si O Si O O Si Si O Si O Si O O O O Si O O O O Si Si O O O Si O O O O O Si O O O O Si O O O O Si O O Si Si Si O O O Si O O Si O O O O O O Si Si O O O O O Si Si Si Si O O O O O Hf O Hf O Hf O O O O Hf O O O Hf O O O Hf Hf O O O O O Hf O O O Hf O O O O O Hf Hf Hf Hf Hf Hf O O Hf O O O O Hf Hf O Hf O O Hf O Hf O O O O Hf Hf Hf O O O O O O W O Mg Mg O Mg O O O O W O W O O O O O Mg W O O", "tags": "110001111000001110101000011001101010100010010100000011001001111111111100121211121111221212211211111221221222122112122122212212122222111122121211111111111111111111111111", "positions_angstrom": [[1.284, 1.801, 14.461], [6.846, 2.524, 11.076], [5.775, 4.204, 5.366], [0.482, 7.724, 6.009], [7.397, 4.171, 7.376], [2.799, 3.672, 9.776], [5.698, 10.297, 10.844], [5.292, 8.056, 13.081], [6.2, 3.701, 12.041], [7.151, 4.893, 5.929], [1.87, 5.605, 8.245], [2.647, 4.184, 8.255], [4.549, 8.046, 6.267], [10.038, 4.964, 7.241], [6.87, 2.689, 9.477], [6.043, 5.447, 10.295], [5.908, 6.919, 9.68], [0.224, 9.252, 5.465], [7.327, 7.741, 9.672], [6.677, 8.81, 7.38], [5.838, 1.294, 11.567], [1.114, 0.074, 5.918], [10.056, 5.0, 5.61], [2.691, 8.866, 8.17], [0.391, 0.531, 7.286], [1.292, 5.062, 11.486], [2.584, 4.101, 11.329], [0.072, 7.45, 7.585], [1.223, 1.496, 5.136], [10.13, 5.966, 9.7], [0.273, 1.372, 12.075], [8.544, 4.627, 5.105], [3.406, 8.898, 9.698], [0.797, 4.043, 5.129], [2.457, 2.781, 12.233], [3.434, 2.932, 5.42], [6.888, 10.215, 9.729], [5.918, 7.465, 6.898], [4.088, 4.281, 7.52], [10.306, 6.548, 5.127], [5.726, 6.63, 12.394], [8.363, 1.619, 7.471], [0.286, 5.98, 8.265], [10.219, 3.391, 10.364], [2.669, 10.062, 5.971], [5.454, 5.166, 11.76], [9.507, 0.617, 8.093], [7.537, 9.067, 8.726], [5.611, 6.534, 8.19], [2.092, 7.518, 5.957], [8.942, 9.605, 8.198], [4.738, 3.371, 6.323], [8.316, 2.107, 11.593], [9.812, 1.008, 9.629], [7.131, 2.637, 7.86], [1.788, 3.089, 7.383], [8.998, 5.227, 11.805], [5.706, 2.26, 7.094], [6.842, 6.506, 5.961], [3.881, 4.906, 11.815], [4.304, 10.249, 9.998], [9.794, 1.937, 10.926], [2.334, 9.131, 12.512], [4.54, 7.747, 10.039], [3.639, 8.247, 13.124], [2.697, 0.258, 12.696], [5.824, 9.26, 12.09], [2.31, 8.825, 10.877], [1.687, 1.517, 12.881], [10.292, 4.91, 10.898], [1.808, 2.898, 5.745], [3.081, 8.616, 6.605], [7.833, 9.032, 16.032], [1.624, 9.551, 23.362], [1.558, 0.828, 19.724], [5.125, 9.549, 23.358], [0.674, 6.871, 17.488], [7.415, 7.052, 15.99], [8.248, 10.759, 19.748], [3.376, 3.151, 22.924], [1.748, 6.167, 19.735], [3.653, 7.615, 19.334], [6.078, 5.492, 16.598], [3.942, 2.745, 14.711], [3.378, 4.621, 21.534], [6.877, 4.62, 21.542], [6.666, 5.621, 18.728], [1.634, 7.108, 23.307], [5.153, 8.794, 19.625], [-0.126, 4.624, 21.546], [6.874, 3.147, 22.929], [0.642, 1.937, 17.218], [0.5, 9.556, 16.165], [8.624, 7.107, 23.314], [3.353, 1.438, 19.161], [2.273, 5.044, 18.08], [7.535, 5.812, 14.216], [8.702, 5.863, 17.113], [0.062, 5.617, 13.809], [1.628, 4.299, 23.354], [6.879, 1.894, 21.343], [2.576, 2.501, 16.125], [3.383, 7.149, 21.348], [-0.133, 1.898, 21.348], [6.687, 10.562, 17.722], [5.128, 5.738, 21.83], [-0.128, 9.869, 21.549], [6.878, 7.147, 21.352], [8.96, 8.218, 19.175], [3.373, 9.869, 21.542], [8.623, 4.298, 23.362], [10.106, 6.659, 19.2], [9.992, 1.931, 15.638], [3.376, 8.4, 22.935], [0.375, 2.519, 19.245], [-0.126, 8.402, 22.942], [8.625, 5.739, 21.838], [3.422, 6.66, 17.545], [5.126, 1.855, 23.294], [6.875, 8.399, 22.938], [3.374, 1.894, 21.343], [8.962, 2.648, 19.124], [6.877, 9.866, 21.544], [5.126, 7.105, 23.308], [7.108, 1.776, 19.079], [-0.127, 3.151, 22.932], [1.69, 4.405, 16.23], [5.126, 10.983, 21.825], [-0.123, 7.15, 21.357], [8.623, 9.55, 23.366], [1.623, 10.986, 21.831], [5.122, 4.297, 23.355], [0.089, 5.685, 15.854], [5.242, 1.066, 19.699], [6.775, 3.663, 18.329], [6.73, 7.516, 17.892], [1.623, 1.859, 23.299], [8.623, 10.986, 21.832], [7.142, 9.059, 19.274], [1.628, 5.74, 21.832], [8.917, 10.916, 14.737], [8.621, 1.856, 23.305], [8.459, 5.603, 19.731], [2.447, 3.23, 19.012], [3.39, 1.156, 17.24], [8.224, 1.753, 16.755], [8.972, 6.374, 13.318], [5.724, 7.901, 14.625], [3.723, 7.272, 15.136], [8.777, 3.931, 17.614], [6.066, 0.525, 14.843], [5.417, 1.978, 13.695], [0.212, 4.486, 18.463], [9.603, 3.808, 15.694], [1.734, 7.076, 15.405], [4.343, 5.449, 14.525], [7.395, 10.747, 15.96], [4.97, 5.868, 19.685], [5.093, 4.28, 15.597], [4.004, 3.838, 17.045], [6.386, 3.324, 14.838], [8.828, 8.019, 12.73], [3.271, 9.031, 15.995], [0.974, 8.888, 13.22], [9.982, 9.104, 14.393], [1.78, 8.462, 16.738], [9.346, 7.304, 15.109], [2.196, 8.824, 18.532]]}, "run_times": ["melt and quench of 2 cells with the learned potential PET-MAD, 64 runs (168 atoms): 2,163 to 6,279 s each on 4 vCPUs (AMD EPYC, Intel Xeon).", "r²SCAN relaxation, 128 runs (168 atoms): 108 to 1,215 s each on 16 vCPUs (AMD EPYC, Intel Xeon).", "HSE06 single point, 4 runs (168 atoms): 489 to 774 s each on 16 vCPUs (AMD EPYC)."]}